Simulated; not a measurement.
{"formula": "Hf2Pt", "space_group": "I4/mmm", "property": "electric field gradients and quadrupole couplings", "method": {"name": "r²SCAN", "program": "dft", "known_error": "These runs use's own PAW data, which differ from the ground state's."}, "notes": ["The gradients are for atoms at rest. Vzz is the tensor's principal value of largest size. A coupling is the size of eQVzz/h, for the isotope's tabulated quadrupole moment Q (Stone, IAEA, INDC(NDS)-0833, 2021).", "Spin–orbit coupling is left out, which can move the gradients at and beside Hf and Pt. In our tests it moved some heavy elements' by next to nothing, and Bi's in Bi₂Se₃ by over half.", "We haven't compared a gradient at Pt with measurement, so the known error doesn't cover it."], "caution": "Some of these results are doubtful; see the notes after them.", "values": {"sites": {"Hf": {"Vzz_1e21_V_per_m2": 10.6, "asymmetry": 0.0, "isotope": "177Hf", "quadrupole_coupling_size_MHz": 864, "highest_NQR_line_MHz": 185}, "Pt": {"Vzz_1e21_V_per_m2": -19.7, "asymmetry": 0.0, "Vzz_axis": "along c"}}}, "structure": {"cell": {"a": 3.303, "c": 10.575}, "sites": [["Hf", "4e", 0, 0, 0.3428], ["Pt", "2a", 0, 0, 0]], "relaxed_in": "r²SCAN", "starting_structure": "a calculated one from the Open Quantum Materials Database"}, "ground_state": {"method": "r²SCAN", "program": "dft", "energy_above_hull_meV_per_atom": 44, "magnetic_order": "none"}, "notes_on_the_results": {"notes": ["By Löwdin's projections in the DFT code, Pt's d orbitals hold 8.92 electrons, and dxy + dx²−y² − (dxz + dyz)/2 − dz² is +0.06, with z along the axis of Vzz. These counts move charge from anions to cations, so they compare only between sites with like neighbours, and to about 0.03 electron. A positive imbalance makes Vzz more positive, but uneven p orbitals, which aren't counted, often outweigh it.", "The gradient at Pt is what is left of large parts that cancel.", "At Hf, a coarser mesh of k-points may change the gradient by up to a quarter, or by 0.04 × 10²¹ V/m² where it is small.", "The remaining notes are on the crystal's structure and ground state.", "The crystal lies 44 meV per atom above another structure of this formula, one built by analogy with a form of Zr₂Pt, in space group Fd-3m."]}, "run_times": {"this_property": ["r²SCAN single point with electric field gradients (3 atoms, 18,432 k-points): 80 s on 4 vCPUs (Intel Xeon).", "r²SCAN single point with electric field gradients on a coarser k-mesh as a check (3 atoms, 7,776 k-points): 64 s on 4 vCPUs (Intel Xeon).", "r²SCAN single point (3 atoms, 4,000 k-points): 42 s on 4 vCPUs (Intel Xeon).", "Together these used 12 vCPU-minutes."]}}